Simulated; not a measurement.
{"material": "amorphous SiO₂/largely crystalline HfO₂ with an oxide layer of 75% Pa and 25% Eu", "family": "dipole layers between amorphous silica and largely crystalline hafnia", "design": {"dopant": "Pa", "codopant": "Eu", "share": 25}, "added_cations_1e14_per_cm2": {"Eu": 1.81, "Pa": 5.44}, "method": "Learned potentials made this structure. NEP89 quenched the two films, and PET-MAD relaxed them, and then, with every mass set to 25 u, melted the middle of the stack at 5000 K, held it at 3200 K for 4.5 ps, cooled it to 1400 K in 9 ps and then to 100 K, and relaxed it. r²SCAN in VASP at 420 eV (PAW, Γ point, dipole correction) then relaxed it for up to 12 steps, towards 0.12 eV/Å. Atoms tagged 0 stayed where the potentials put them, and those tagged 2 moved as one body. A threshold shift is the vacuum step of a blank, which is the same stack with a layer of HfO₂, less this stack's. The learned potential is poor for open 4f shells, so it melted Y in place of Eu, and only the DFT relaxation tells the two apart. There Eu is trivalent, with its 4f electrons held in the core, so their levels are left out of the gap. Our DFT code has no PAW file of Eu, Gd or Yb with 4f in the core, so VASP calculated these cells. The undoped ones are our DFT code's.", "check_against_measurements": "This method missed its check: for six elements, differences between mean shifts were 0.32 V off, where 0.25 was allowed and predicting no change gives 0.44. That supports a large change's direction, and not its size. The other quantities are unchecked. No measured shift was compared for Eu. No measured shift was compared for Pa.", "limits": "There is no silicon channel, gate metal or fixed charge, and the layer was put at the interface by hand. The potentials have no explicit long-range electrostatics. PET-MAD's energies favour large dipoles more than r²SCAN's do, so it probably exaggerates differences between layers. The slab's free faces can set its gap. The melt's height is fixed by an assumed volume for each oxide, which the added thickness mostly repeats.", "note": "This is one small glass. Its step scatters from glass to glass by 0.6 to 1.2 V, depending on the layer, so only the mean of many is a prediction. A state's shares are of its weight inside VASP's PAW spheres, and another division would give other shares.", "zero_of_the_shifts": "The blank only adds HfO₂ to HfO₂, which should shift nothing, yet its vacuum step lies 0.26 ± 0.05 V from that of the stack with no layer, for an unknown cause. So the zero of these shifts is unsure by about that much, and those from the blank were mostly more negative than the measured ones.", "threshold_shift_of_all_cells_V": {"mean": -0.34, "standard_error": 0.055, "cells": 128, "mean_from_the_stack_with_no_layer": -0.075}, "r2SCAN": {"vacuum_step_hafnia_less_silica_eV": -1.447, "slab_gap_eV": 2.891, "highest_filled_state_shares": {"Si": 0.0, "O": 0.91, "Hf": 0.04, "Pa": 0.05, "Eu": 0.01}, "lowest_empty_state_shares": {"Si": 0.0, "O": 0.02, "Hf": 0.0, "Pa": 0.98, "Eu": 0.0}, "threshold_shift_V": -0.47, "largest_force_left_eV_per_angstrom": 0.083, "dopants": {"Eu": {"effective_coordination_number": 5.43, "oxygen_bond_angstrom": 2.295, "share_of_its_oxygens_on_Si": 0.25, "share_of_its_oxygens_on_Hf": 0.67}, "Pa": {"effective_coordination_number": 5.73, "oxygen_bond_angstrom": 2.211, "share_of_its_oxygens_on_Si": 0.23, "share_of_its_oxygens_on_Hf": 0.58}}, "Si_O_Si_bridges": 44, "oxygens_on_one_Si": 8, "O_O_bonds": 0}, "structure_from_the_learned_potentials": {"cell_angstrom": [10.5, 10.5, 30.0], "elements": "Si Si O O Si O Si O O O O O Si O O O Si O O O O Si O O Si O O O O O Si O O O O O O Si O O Si O O O Si O O O O O O Si O Si O O O Si O Si Si O Si Si Si Si Si O Si O Si O O O O Hf O Hf O O Hf O O Hf Hf Hf O Hf Hf O Hf O O O O O O O O Hf Hf O O O Hf Hf O Hf O O O O O Hf O O Hf Hf O O O Hf O O O O O Hf O O O Hf Hf O O O O Hf Hf Hf O O O O Pa O O O O Eu O O Pa Eu O Pa O Pa Pa O O O O O O O O Pa O O", "tags": "11101100101010010100111100111001100011101110011100100000011110100000011022212222111112112111122221212221221222112112221111211121112221221121212111111111111111111111111111", "positions_angstrom": [[0.02, 9.536, 9.961], [8.494, 6.454, 13.039], [9.684, 8.096, 9.874], [8.092, 8.083, 7.939], [0.029, 1.933, 8.928], [1.202, 9.556, 19.719], [3.524, 4.917, 7.964], [3.116, 3.634, 7.02], [1.619, 9.373, 9.954], [4.098, 6.416, 5.472], [3.923, 2.956, 11.474], [0.769, 2.7, 6.043], [0.103, 1.008, 14.281], [2.774, 8.664, 6.442], [2.64, 6.227, 7.605], [7.582, 1.507, 9.959], [5.498, 5.743, 6.105], [10.326, 2.289, 10.436], [1.29, 6.825, 5.517], [4.812, 10.078, 6.036], [3.897, 8.276, 10.363], [4.732, 3.482, 10.165], [6.975, 7.928, 16.156], [3.698, 0.306, 11.07], [6.309, 0.128, 6.231], [5.06, 5.32, 7.611], [5.268, 7.978, 12.659], [3.469, 6.185, 11.996], [3.623, 4.478, 9.506], [6.863, 2.955, 7.674], [2.055, 2.389, 6.999], [5.105, 2.158, 9.284], [1.619, 6.223, 15.392], [10.346, 6.828, 7.858], [1.585, 2.335, 8.558], [8.13, 5.674, 8.952], [0.536, 1.67, 12.862], [7.482, 1.443, 11.595], [5.955, 1.636, 12.025], [6.619, 6.899, 6.048], [10.188, 2.715, 11.952], [10.221, 0.286, 8.884], [5.848, 6.644, 10.452], [3.594, 10.123, 8.472], [2.75, 7.057, 6.211], [8.049, 5.749, 11.621], [6.226, 4.162, 10.373], [8.624, 8.063, 12.777], [6.418, 1.572, 5.471], [9.166, 7.465, 5.617], [8.567, 2.489, 12.25], [3.431, 10.082, 6.865], [10.021, 4.987, 6.106], [7.791, 7.989, 6.331], [2.642, 0.963, 6.501], [6.151, 4.342, 5.497], [6.517, 0.387, 7.816], [4.618, 7.257, 11.395], [10.145, 9.948, 11.477], [3.213, 9.677, 9.988], [4.337, 1.465, 12.028], [9.66, 3.036, 8.026], [7.052, 5.567, 10.336], [9.029, 7.041, 8.778], [10.364, 6.546, 6.247], [6.956, 3.012, 6.041], [6.589, 1.735, 8.701], [8.534, 3.008, 5.644], [9.867, 3.431, 6.452], [0.379, 4.175, 12.009], [9.034, 9.592, 12.581], [7.341, 9.453, 5.778], [5.899, 7.466, 24.522], [8.292, 9.215, 22.515], [3.092, 0.465, 24.47], [8.138, 9.33, 16.998], [5.57, 2.216, 22.712], [9.708, 0.462, 23.001], [5.899, 0.466, 24.523], [3.042, 9.217, 22.513], [0.183, 7.622, 19.202], [3.951, 8.872, 18.532], [6.83, 2.342, 18.341], [0.328, 3.965, 19.231], [7.93, 2.378, 20.288], [7.043, 9.215, 24.1], [2.013, 7.109, 19.807], [3.079, 2.353, 20.366], [4.457, 7.466, 22.996], [9.68, 0.305, 17.166], [10.456, 0.511, 19.019], [1.548, 5.019, 17.846], [7.402, 6.204, 14.231], [5.57, 5.715, 22.71], [3.041, 2.217, 22.514], [0.65, 0.462, 24.526], [3.041, 5.719, 22.514], [1.831, 4.191, 20.487], [8.34, 3.967, 24.475], [8.068, 5.795, 20.278], [1.795, 5.713, 24.101], [5.899, 3.967, 24.524], [0.32, 9.214, 22.713], [1.322, 1.952, 19.438], [7.044, 5.715, 24.101], [1.795, 2.214, 24.101], [6.771, 9.305, 18.54], [7.044, 2.215, 24.101], [0.649, 3.964, 24.529], [3.09, 3.966, 24.469], [9.939, 5.966, 13.602], [9.38, 2.462, 18.746], [8.291, 2.217, 22.516], [8.086, 6.026, 16.223], [7.067, 0.443, 16.509], [3.091, 7.466, 24.472], [9.707, 7.463, 23.001], [4.458, 3.967, 22.997], [9.36, 0.51, 20.716], [3.902, 1.287, 13.565], [7.032, 7.445, 20.541], [3.284, 5.648, 20.494], [0.319, 5.714, 22.714], [4.205, 0.449, 16.641], [4.228, 5.627, 18.729], [4.783, 6.165, 16.249], [0.319, 2.214, 22.716], [0.961, 4.365, 16.049], [6.96, 4.126, 20.228], [4.207, 7.452, 20.962], [0.651, 7.464, 24.526], [1.796, 9.212, 24.1], [9.707, 3.963, 23.002], [9.491, 7.761, 16.104], [8.34, 7.466, 24.475], [8.34, 0.464, 24.473], [1.274, 8.11, 17.393], [3.075, 9.03, 20.317], [4.459, 0.467, 22.998], [7.84, 9.223, 20.399], [5.57, 9.216, 22.71], [3.872, 0.417, 20.691], [8.291, 5.718, 22.516], [9.491, 3.932, 20.858], [3.262, 7.078, 17.302], [7.749, 10.452, 12.17], [9.564, 4.631, 16.473], [3.267, 8.305, 15.539], [4.241, 2.295, 18.759], [5.426, 7.645, 14.708], [9.785, 5.804, 19.054], [1.64, 2.583, 16.713], [1.592, 5.624, 12.992], [8.437, 2.263, 16.627], [9.904, 2.203, 15.067], [5.671, 4.249, 17.718], [9.209, 9.026, 18.832], [5.458, 0.507, 18.316], [0.952, 8.348, 15.218], [4.301, 3.92, 20.932], [2.028, 3.935, 14.292], [1.39, 0.274, 14.988], [7.265, 5.816, 18.113], [4.41, 3.352, 16.262], [6.792, 0.605, 20.326], [7.064, 4.121, 16.168], [9.647, 10.144, 14.02], [3.112, 1.869, 15.458], [1.36, 7.824, 13.286], [9.596, 7.571, 20.911]]}, "structure_after_r2SCAN": {"cell_angstrom": [10.5, 10.5, 30.0], "elements": "Si Si O O Si O Si O O O O O Si O O O Si O O O O Si O O Si O O O O O Si O O O O O O Si O O Si O O O Si O O O O O O Si O Si O O O Si O Si Si O Si Si Si Si Si O Si O Si O O O O Hf O Hf O O Hf O O Hf Hf Hf O Hf Hf O Hf O O O O O O O O Hf Hf O O O Hf Hf O Hf O O O O O Hf O O Hf Hf O O O Hf O O O O O Hf O O O Hf Hf O O O O Hf Hf Hf O O O O Pa O O O O Eu O O Pa Eu O Pa O Pa Pa O O O O O O O O Pa O O", "tags": "11101100101010010100111100111001100011101110011100100000011110100000011022212222111112112111122221212221221222112112221111211121112221221121212111111111111111111111111111", "positions_angstrom": [[0.022, 9.547, 9.946], [8.495, 6.522, 13.033], [9.694, 8.104, 9.863], [8.092, 8.083, 7.939], [0.031, 1.946, 8.929], [1.234, 9.824, 19.679], [3.524, 4.917, 7.964], [3.116, 3.634, 7.02], [1.621, 9.381, 9.969], [4.098, 6.416, 5.472], [3.924, 2.976, 11.465], [0.769, 2.7, 6.043], [0.122, 1.102, 14.242], [2.774, 8.664, 6.442], [2.64, 6.227, 7.605], [7.586, 1.516, 9.96], [5.498, 5.743, 6.105], [10.337, 2.358, 10.423], [1.29, 6.825, 5.517], [4.812, 10.078, 6.036], [3.914, 8.306, 10.355], [4.739, 3.491, 10.159], [7.063, 8.129, 16.158], [3.69, 0.322, 11.082], [6.309, 0.128, 6.231], [5.06, 5.32, 7.611], [5.353, 7.991, 12.597], [3.482, 6.245, 11.989], [3.628, 4.485, 9.503], [6.863, 2.955, 7.674], [2.055, 2.389, 6.999], [5.107, 2.163, 9.28], [1.622, 6.43, 15.29], [10.346, 6.828, 7.858], [1.585, 2.335, 8.558], [8.13, 5.674, 8.952], [0.553, 1.71, 12.803], [7.488, 1.512, 11.596], [5.95, 1.653, 12.016], [6.619, 6.899, 6.048], [10.196, 2.792, 11.932], [10.221, 0.303, 8.883], [5.836, 6.646, 10.393], [3.594, 10.123, 8.472], [2.75, 7.057, 6.211], [8.012, 5.807, 11.637], [6.23, 4.169, 10.39], [8.618, 8.133, 12.776], [6.418, 1.572, 5.471], [9.166, 7.465, 5.617], [8.564, 2.599, 12.198], [3.431, 10.082, 6.865], [10.021, 4.987, 6.106], [7.791, 7.989, 6.331], [2.642, 0.963, 6.501], [6.151, 4.342, 5.497], [6.517, 0.387, 7.816], [4.647, 7.279, 11.358], [10.14, 9.978, 11.452], [3.212, 9.699, 9.99], [4.329, 1.492, 12.024], [9.66, 3.036, 8.026], [7.05, 5.577, 10.323], [9.029, 7.041, 8.778], [10.364, 6.546, 6.247], [6.956, 3.012, 6.041], [6.589, 1.735, 8.701], [8.534, 3.008, 5.644], [9.867, 3.431, 6.452], [0.417, 4.241, 12.031], [9.062, 9.648, 12.582], [7.341, 9.453, 5.778], [5.928, 7.77, 24.493], [8.321, 9.519, 22.486], [3.121, 0.769, 24.44], [8.166, 9.565, 17.02], [5.6, 2.52, 22.682], [9.738, 0.766, 22.971], [5.928, 0.77, 24.493], [3.071, 9.521, 22.483], [0.235, 7.91, 19.173], [3.99, 9.177, 18.538], [6.847, 2.607, 18.359], [0.36, 4.229, 19.234], [7.972, 2.645, 20.28], [7.072, 9.519, 24.07], [2.095, 7.396, 19.702], [3.122, 2.657, 20.346], [4.486, 7.77, 22.966], [9.712, 0.535, 17.163], [10.504, 0.794, 19.001], [1.633, 5.279, 17.825], [7.46, 6.314, 14.28], [5.6, 6.019, 22.681], [3.07, 2.521, 22.484], [0.679, 0.766, 24.496], [3.07, 6.023, 22.484], [1.879, 4.478, 20.443], [8.369, 4.271, 24.445], [8.124, 6.066, 20.244], [1.824, 6.017, 24.071], [5.928, 4.271, 24.495], [0.349, 9.518, 22.683], [1.371, 2.225, 19.427], [7.073, 6.019, 24.071], [1.824, 2.517, 24.071], [6.826, 9.564, 18.557], [7.073, 2.519, 24.071], [0.678, 4.268, 24.499], [3.119, 4.27, 24.439], [9.964, 6.051, 13.552], [9.433, 2.72, 18.75], [8.32, 2.521, 22.487], [8.162, 6.239, 16.274], [7.049, 0.653, 16.585], [3.12, 7.77, 24.442], [9.736, 7.767, 22.971], [4.487, 4.271, 22.967], [9.42, 0.792, 20.698], [3.875, 1.361, 13.564], [7.104, 7.714, 20.52], [3.319, 5.943, 20.49], [0.348, 6.018, 22.684], [4.206, 0.756, 16.685], [4.299, 5.921, 18.752], [4.786, 6.307, 16.316], [0.348, 2.518, 22.686], [1.032, 4.62, 16.074], [7.02, 4.395, 20.218], [4.217, 7.754, 20.95], [0.68, 7.767, 24.496], [1.825, 9.516, 24.07], [9.736, 4.267, 22.972], [9.564, 7.934, 16.126], [8.37, 7.77, 24.446], [8.37, 0.768, 24.444], [1.311, 8.308, 17.335], [3.101, 9.328, 20.307], [4.488, 0.771, 22.968], [7.912, 9.48, 20.39], [5.599, 9.52, 22.68], [3.913, 0.709, 20.626], [8.32, 6.022, 22.486], [9.54, 4.223, 20.832], [3.296, 7.336, 17.362], [7.794, 10.557, 12.245], [9.633, 4.805, 16.474], [3.3, 8.463, 15.575], [4.318, 2.624, 18.775], [5.467, 7.758, 14.702], [9.867, 6.08, 19.038], [1.61, 2.792, 16.651], [1.598, 5.74, 12.99], [8.474, 2.522, 16.604], [9.829, 2.282, 14.933], [5.683, 4.478, 17.759], [9.259, 9.28, 18.814], [5.505, 0.76, 18.343], [0.98, 8.554, 15.17], [4.327, 4.229, 20.92], [2.09, 4.083, 14.326], [1.421, 0.437, 14.995], [7.343, 6.062, 18.136], [4.464, 3.534, 16.253], [6.854, 0.874, 20.319], [7.074, 4.409, 16.219], [9.741, 10.171, 14.013], [3.153, 2.101, 15.438], [1.351, 7.934, 13.252], [9.657, 7.868, 20.885]]}, "run_times": ["melt and quench of 2 cells with the learned potential PET-MAD, 64 runs (170 atoms): 2,748 to 5,863 s each on 4 vCPUs (AMD EPYC, Intel Xeon).", "r²SCAN relaxation in VASP, 128 runs (170 atoms): 1,240 to 6,112 s each on 16 vCPUs (AMD EPYC, Intel Xeon).", "HSE06 single point in VASP, 4 runs (170 atoms): 1,778 to 3,280 s each on 16 vCPUs (AMD EPYC)."]}